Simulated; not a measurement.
{"formula": "LaScO3", "space_group": "I4/mcm", "property": "orbital make-up of the electronic states", "method": {"name": "r²SCAN, with Löwdin's projections of the states", "program": "our DFT code", "known_error": "In our tests on 61 crystals, our DFT code and VASP agreed within 0.05 eV on a centre and 1 point on a share nine times in ten, but another choice of orbitals often changes a share by 10 to 60% of itself, and typically moves a centre by 0.1 eV, or by 0.3 for an early metal's d and 0.7 for a metal's p."}, "notes": ["Our DFT code projects the states on free atoms' orbitals, made orthogonal by Löwdin's method, and our own script averages over energy, so counts and shares are approximate.", "A shell's centre is the mean energy of the middle 80% of its filled states, over all its element's atoms, and its marks are the means around their 10% and 90% points. Its count includes its share of the bonds, so a formally empty shell has one too.", "What a shell has below the lowest energy that is counted, as in the 2s bands of N, O and F, is left out, so its count can be short.", "Energies are from the valence-band top, and states are counted down to −12 eV. A shell may have gaps between its marks, so its centre is a mean and needn't be a level. Weight in a distant band can pull a mark far out, and the centre too.", "The shares of the highest filled and the lowest empty state are means over any states that are degenerate with them. Those within 0.3 eV can differ, since a flatter band nearby can outweigh that state.", "The rest of the states lies in shells that aren't named, such as most elements' outer s, or in no orbital, as between the atoms. Most metals' empty p shells aren't projected on, so their neighbours' counts and shares take in part of that weight.", "The d shells of La and Sc are wide enough to take in part of the neighbours' states, so their weight in the filled states can be too high.", "The f shell of La is empty in the free atom, so its count is mixed in from other states, and its weight in the filled states depends much on the projection.", "r²SCAN puts the empty f levels of La too low, so their share of the lowest empty states can be too high.", "The remaining notes are on the crystal's structure and ground state.", "The gap in r²SCAN is typically 20 to 30% too narrow, by our tests."], "structure": {"cell": {"a": 5.692, "c": 8.142}, "sites": [["La", "4b", 0, 0.5, 0.25], ["Sc", "4c", 0, 0, 0], ["O", "4a", 0, 0, 0.25], ["O", "8h", 0.1774, 0.6774, 0]], "relaxed_in": "r²SCAN", "starting_structure": "a calculated one from the Alexandria database"}, "values": {"filled_shells": {"La 5d": {"electrons_per_atom": 1.1, "centre_eV": -2.29, "lower_mark_eV": -3.2, "upper_mark_eV": -0.9}, "La 4f": {"electrons_per_atom": 0.2, "centre_eV": -1.36, "lower_mark_eV": -2.7, "upper_mark_eV": -0.5}, "Sc 3d": {"electrons_per_atom": 1.2, "centre_eV": -2.35, "lower_mark_eV": -3.2, "upper_mark_eV": -1.1}, "O 2p": {"electrons_per_atom": 4.9, "centre_eV": -1.71, "lower_mark_eV": -3.0, "upper_mark_eV": -0.5}}, "shares_within_0.3_eV_of_the_valence_band_top_percent": {"O 2p": 93, "La 5d": 2, "Sc 3d": 1, "La 4f": 1, "the rest": 3}, "shares_within_0.3_eV_of_the_conduction_band_bottom_percent": {"La 5d": 82, "La 4f": 8, "O 2p": 5, "Sc 3d": 2, "the rest": 3}, "shares_of_the_highest_filled_state_percent": {"O 2p": 95, "La 5d": 2, "the rest": 3}, "shares_of_the_lowest_empty_state_percent": {"La 5d": 89, "O 2p": 5, "La 4f": 2, "Sc 3d": 1, "the rest": 3}}, "ground_state": {"method": "r²SCAN", "program": "our DFT code", "energy_above_hull_meV_per_atom": 49, "magnetic_order": "none"}, "notes_on_the_results": {"notes": ["The remaining notes are on the crystal's structure and ground state.", "The crystal lies 49 meV per atom above another structure of this formula, a measured one (COD 1532823) in space group Pnma."]}, "run_times": {"this_property": ["Our DFT code, r²SCAN single point with density of states (10 atoms, 6×6×6 k-mesh, 14×14×14 k-mesh for the density of states): 12 s on 16 vCPUs (AMD EPYC)."]}}